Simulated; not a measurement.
{"formula": "Li3Sc2TiS6", "space_group": "C2/m", "property": "relaxed structure and formation energy", "method": {"name": "r²SCAN", "program": "dft", "known_error": "On compounds other than oxides and halides in our tests, it missed measured formation enthalpies by 0.06 eV per atom and volumes by 1.6% on average. Its competing phases and elements may have used any of our builds. Put on one zero, their energies agreed within 0.13 meV per atom in nine of ten, but about one magnetic run in fifty ended in another state."}, "notes": ["A learned potential took the relaxation's first steps, and DFT finished it. No distortion of lower symmetry was looked for, except any that an order of spins or orbitals brings, so the crystal may be unstable against one.", "The hull is built from a list of measured and predicted phases of these elements, in the same method. Most of those were relaxed by a learned potential and then loosely by DFT, which in a few left the potential's cell as it was.", "In our tests the cohesive energies of 22 transition metals missed by 0.4 eV per atom on average, and a compound carries its elements' errors in proportion.", "A label such as Li1 counts that element's sites, in the structure's order.", "The formation energy is relative to bcc Li, hcp Sc (ferromagnetic in r²SCAN, unlike the real metal; the moments lower that metal by about 40 meV per Sc atom), ω-Ti (lower in r²SCAN than its usual form) and orthorhombic S₈.", "Our list of phases has no other structure of this formula, so none was compared.", "Its gap is called direct or indirect in the zone of the magnetic cell, which is twice as large as the crystal's primitive cell and folds its bands.", "r²SCAN can choose the wrong magnetic order, or give one to a crystal that really has none."], "caution": "Some of these results are doubtful; see the notes after them.", "structure": {"cell": {"a": 6.322, "b": 10.936, "c": 6.413, "beta": 108.78}, "sites": [["Li", "2a", 0, 0, 0], ["Li", "4g", 0, 0.3342, 0], ["Sc", "4h", 0, 0.1698, 0.5], ["Ti", "2d", 0, 0.5, 0.5], ["S", "4i", 0.2544, 0, 0.7339], ["S", "8j", 0.2447, 0.3367, 0.7402]], "relaxed_in": "r²SCAN", "before_relaxation": {"source": "a calculated one from the Alexandria database", "space_group": "C2/m", "cell": {"a": 6.287, "b": 10.888, "c": 6.444, "beta": 109.01}, "sites": [["Li", "2a", 0, 0, 0], ["Li", "4g", 0, 0.3333, 0], ["Sc", "4h", 0, 0.1668, 0.5], ["Ti", "2d", 0, 0.5, 0.5], ["S", "4i", 0.2562, 0, 0.7389], ["S", "8j", 0.2422, 0.3381, 0.7403]]}}, "values": {"formation_energy_eV_per_atom": -1.875, "energy_above_hull_meV_per_atom": 18, "cohesive_energy_eV_per_atom": 4.81, "band_gap_eV": 0.27, "gap_is_direct": false, "least_direct_gap_eV": 0.32, "density_g_per_cm3": 2.78, "volume_Å3_per_atom": 17.49, "magnetic_order": "antiferromagnetic", "kind_of_order_is_decided_in_this_method": true, "net_moment_μB_per_formula_unit": 0.0, "dimensions_of_bonding": 3, "is_polar": false, "nearest_neighbours_Å": {"Ti–S": 2.48, "Sc–S": 2.56, "Li–S": 2.61}, "neighbours": {"Li1": "6 S (4 at 2.62 and 2 at 2.70 Å) [LiS₆ octahedron, angles 86 to 94°]", "Li2": "6 S (2 at 2.61, 2 at 2.63 and 2 at 2.67 Å) [LiS₆ octahedron, angles 86 to 93°]", "Sc": "6 S (2 at 2.56, 2 at 2.57 and 2 at 2.59 Å) [ScS₆ octahedron]", "Ti": "6 S (2 at 2.48 and 4 at 2.53 Å) [TiS₆ octahedron]", "S1": "1 Ti at 2.48 Å, 2 Sc at 2.59 Å and 3 Li (2 at 2.63 and 1 at 2.70 Å)", "S2": "1 Ti at 2.53 Å, 2 Sc at 2.56 and 2.57 Å and 3 Li (1 at 2.61, 1 at 2.62 and 1 at 2.67 Å)"}, "shortest_distances_of_other_pairs_Å": {"Sc–Ti": 3.61, "Sc–Sc": 3.62, "Li–Li": 3.63, "Li–Sc": 3.68, "Li–Ti": 3.68}, "lowest_mixture_of_other_formulas": [{"formula": "LiScS2", "space_group": "R-3m", "share_of_atoms": 0.667, "formation_energy_eV_per_atom": -2.023, "structure_is_from": "the Materials Project"}, {"formula": "LiTiS2", "space_group": "P-3m1", "share_of_atoms": 0.333, "formation_energy_eV_per_atom": -1.633, "structure_is_from": "the Materials Project"}], "energy_above_that_mixture_meV_per_atom": 18}, "notes_on_the_results": {"notes": ["Through its 6 S, each Li shares edges with 6 Li, 4 Sc and 2 Ti, and corners with 4 Sc and 2 Ti. Through its 6 S, Sc shares edges with 6 Li, 3 Sc and 3 Ti, and corners with 6 Li. Through its 6 S, Ti shares edges with 6 Li and 6 Sc, and corners with 6 Li.", "Calculated moments can open a gap as narrow as this crystal's in one that is really a metal, as r²SCAN's do in TaSe₂, though a real gap may also be wider."]}, "run_times": {"relaxation_and_ground_state": ["The learned potential PET-MAD, first guess at the structure, which DFT may not use (12 atoms): 8 s on 4 vCPUs (AMD EPYC).", "r²SCAN single point (12 atoms, 45 k-points, spin-polarised): 7 s on 4 vCPUs (AMD EPYC).", "r²SCAN single point, 12 runs: from 4 s (12 atoms, 240 k-points, light settings) to 91 s (24 atoms, 120 k-points, spin-polarised, light settings) on 16 vCPUs, summing to 5.4 min.", "r²SCAN relaxation (12 atoms, 100 k-points, spin-polarised, 6 steps): 26 s on 16 vCPUs (Intel Xeon).", "r²SCAN single point with band energies, 3 runs (24 atoms, 256 k-points, spin-polarised): from 38 s (bands at 121 k-points) to 54 s (bands at 53 k-points) on 16 vCPUs, summing to 2.2 min.", "Together these used 2.2 vCPU-hours."]}}